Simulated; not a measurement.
{"formula": "Ge2TeSe", "space_group": "R-3m", "property": "surface energy and band edges", "of": {"face": "(1 0 -1 1)", "termination": "half a plane of Se, with Ge at 0.89 Å beneath it as cut"}, "method": {"name": "r²SCAN on a slab, with HSE06 for the band edges that are marked so", "program": "dft", "known_error": "In our tests on ten faces, ionisation energies were on average 0.4 eV off in HSE06 and 0.8 in r²SCAN, and up to 1.1 and 1.7 too low (MgO), and seven faces' affinities 0.3 and 0.4 eV off on average, and up to 0.9 and 1.2; the surface energy is untested."}, "notes": ["The cut leaves half of one plane on each side, and a face that ends in a whole plane can have very different values.", "The cut breaks 10.8 Ge–Se (2.84 Å) and 7.2 Ge–Te (2.96 Å) bonds per nm², for the two new faces together.", "The slab is bare and stoichiometric. A learned potential (PET-OMat) chose its cut and starting positions, from which r²SCAN relaxed it, with its middle held. A reconstruction may have been missed.", "The remaining notes are on the crystal's structure and ground state.", "The ground state's two gaps alone don't show whether spin–orbit coupling has inverted the bands.", "With spin–orbit coupling a gap in r²SCAN is usually too narrow, unless the bands are inverted, so it needn't be nearer the real one than the gap without."], "caution": "Some of these results are doubtful; see the notes after them.", "structure": {"cell": {"a": 4.108, "c": 20.02}, "sites": [["Ge", "6c", 0, 0, 0.2447], ["Te", "3a", 0, 0, 0], ["Se", "3b", 0, 0, 0.5]], "relaxed_in": "r²SCAN", "starting_structure": "a calculated one from the Materials Project", "slab": {"atoms": 48, "thickness_A": 21.0, "surface_cell": {"a": 4.11, "b": 13.56, "gamma": 90.0}}}, "values": {"surface_energy_J_per_m2": null, "ionisation_energy_eV": 4.38, "electron_affinity_eV": 4.1, "ionisation_energy_hse06_eV": 4.51, "electron_affinity_hse06_eV": 3.98, "gap_at_face_eV": 0.28, "tensile_surface_stress_averaged_over_directions_N_per_m": 0.1, "outer_atoms_move_out_from_slab_middle_A": {"Se": -0.01}}, "ground_state": {"method": "r²SCAN", "program": "dft", "energy_above_hull_meV_per_atom": 97, "magnetic_order": "none"}, "notes_on_the_results": {"notes": ["Relaxed in a learned potential, the crystal would itself distort in this face's cell. That may have lowered the surface energy by up to 0.07 J/m², so it isn't given as a value. The slab's free planes may have distorted too, so its other values are less sure.", "The values leave out spin–orbit coupling, which takes the crystal's gap from 0.28 to 0.15 eV, and can move both band edges. If it inverts the bands, the real face may have states that cross the gap.", "Another cut of this face, which the learned potential puts about as low or lower, wasn't calculated to the end or failed a check.", "The remaining notes are on the crystal's structure and ground state.", "In r²SCAN, a gap as narrow as this crystal's is often half the real one, or less."]}, "run_times": {"this_property": ["The learned potential PET-OMat, first guess at the structure, which DFT may not use (4 atoms): 9 s on 4 vCPUs (Intel Xeon).", "The learned potential PET-OMat, screening and relaxations of candidate slabs, 3 runs (at most 128 atoms): from 34 s (1 face) to 2.1 min (13 faces) on 16 vCPUs (AMD EPYC), summing to 3.3 min.", "r²SCAN relaxation in a fixed cell, 8 runs (cell with vacuum): from 12 s (20 atoms, 18 k-points, 6 steps) to 2.3 min (48 atoms, 12 k-points, 9 steps) on 16 vCPUs (AMD EPYC), summing to 6.5 min.", "r²SCAN single point, 11 runs: from 10 s (4 atoms, 336 k-points) to 51 s (4 atoms, 2,128 k-points) on 4 vCPUs (AMD EPYC), summing to 3.8 min.", "r²SCAN single point, 10 runs (cell with vacuum): from 15 s (24 atoms, 28 k-points) to 70 s (24 atoms, 112 k-points) on 16 vCPUs (AMD EPYC), summing to 5.8 min.", "r²SCAN single point with band energies, 4 runs (cell with vacuum): from 21 s (28 atoms, 28 k-points, bands at 26 k-points) to 1.9 min (48 atoms, 16 k-points, bands at 20 k-points) on 16 vCPUs (AMD EPYC), summing to 4.2 min.", "r²SCAN single point with band energies (4 atoms, 196 k-points, bands at 1 k-point): 3 s on 4 vCPUs (AMD EPYC).", "HSE06 single point with band energies, 2 runs (4 atoms, 196 k-points, bands at 5 k-points): 15 s each on 16 vCPUs (AMD EPYC).", "HSE06 single point, 3 runs (cell with vacuum): from 2.9 min (20 atoms, 8 k-points) to 2.1 h (32 atoms, 8 k-points) on 16 vCPUs (AMD EPYC), summing to 2.2 h.", "Together these used 41 vCPU-hours.", "These runs were for 5 cuts of its faces together."]}}